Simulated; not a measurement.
{"film": "amorphous In–Ga–Zn oxide (In:Ga:Zn = 2:1:1)", "defect": "a doubly ionised oxygen vacancy", "series": "Oxygen vacancies in whole cells of amorphous In–Ga–Zn oxides, from film to film", "method": "Plane-wave PAW DFT in our DFT code, at the one k-point (¼, ¼, ¼) and at the film's own fixed lattice. r²SCAN found the structures, with the middle of a smooth cutoff at 330 eV in the searches and then at 540 eV. HSE06, DD-PBE0 and HISS are single points at those structures, at 510 eV. DD-PBE0 has 1/ε∞ = 0.267 of exact exchange, by the film's calculated ε∞, and HISS is a double range-separated hybrid. An even number of electrons was relaxed without spin, and then tested for a lower magnetic state in r²SCAN, but not in the hybrids. \"HSE06, relaxed\" has each structure converged again in HSE06. The search alone was at the k-point (½, ½, ½). A site is named by the metals about its O in the perfect film. A vacancy's site is the O's place that is left over when all O are matched to those by the least movement. The vacancy was relaxed at every O, and again with each near O halfway into it. Further starts came from a learned potential, which relaxed nine hard shakes at every O, and annealed the 16 lowest sites for 16 ps at up to 900 K. The neutral vacancy was relaxed at every O and about the lowest ionised forms, with metals drawn together, but had no anneal of its own, which may raise the level. A neutral form counts only if it keeps its electrons, though one that gives them to the conduction band may lie lower. A minimum or a hop wasn't kept if its atoms that move over 0.5 Å (16 or more, for a neutral form) form a chain across the cell, and so join their own images. A glass can relax for good when it's disturbed. So at low or limiting minima the defect was undone and the film relaxed, and any gain of over 0.05 eV was added back there, and at each minimum that is nearer to that film than to the first. That test can miss a gain, so a low site may still owe some of its depth to one. It can also find a gain that a form hadn't taken, which puts that form too high. A vacancy's O was put back in its own place and in other holes, 24 of them for the lowest sites. A minimum's chain across the cell was counted from the first film. But once the search had ended, up to two refused minima of charge +2 were tested further, if they lay over 0.05 eV under the lowest and had no chain as counted from a film that had relaxed for good. Each was kept if it stayed that low after more tests for a gain, and also after allowing for its change against plain vacancies in a cell four times as large. A gain that those tests found was also added back at any kept minimum that is nearer to its film than to every earlier one. The table's energies are r²SCAN single points at 540 eV on the search's structures. An O's lowest minimum may also be one that the search for hops came upon, and the low sites were searched hardest. The cell's lowest were relaxed again at 540 eV. A linear fit of ours, of the hybrids' energies to interatomic distances, then picked any further minima of charge +2 that a hybrid might put under the lowest, and up to three of those were converged too. One was passed over if it lay in another relaxed film, or if its own or a neighbour's undoing showed a gain in r²SCAN, or by that fit one of over half its depth in a hybrid. No value is the fit's. A formation energy has the Fermi level at the same method's conduction edge, with the atoms at rest, counts O from ½O₂ and H from ½H₂, and has Kumagai and Oba's correction for a charge's images, as the mean over the cell's converged structures at that charge. The level is the Fermi level at which the lowest forms that were found at the two charges tie, wherever they lie in the cell. It's counted from that edge, so one in the gap is negative. Lengths, charges and harmonic wavenumbers are r²SCAN's. In, Ga and Zn count as bonded to O within 2.65, 2.35 and 2.5 Å, and to H within 2.45, 2.2 and 2.25. A bond to O is broken or made if it passes that by 0.15 Å on both sides.", "film's_making": "The film is modelled by 8 cubic, periodic and stoichiometric cells of 171 atoms, with no surface and no hydrogen of their own. A learned potential cooled each from a melt, at 10 K/ps from 1,900 to 700 K, at no pressure. r²SCAN relaxed the cells to zero pressure, though a cube keeps a shear stress of about 1 GPa, and aged them: it put a vacancy (neutral, and +2) or a proton at each O, or a hydride beside each metal atom, relaxed, undid that and relaxed again, and kept any form that was over 0.04 eV lower with no O–O or metal–metal bond. A wider search can still find lower ones. A sputtered or ALD film isn't made so, and its structure may differ.", "known_errors": "In six cells of different compositions, r²SCAN's search for the ionised vacancy went on with more starts at every O, about 65% more hops and a longer anneal at 1,000 K, which lowered the lowest site in two, by 0.05 and 0.15 eV (2 and 10% of the long-range barrier). None of those cells was of lowered density. A minimum that is nearer to several relaxed films than to the first takes the greatest of their gains, which may be too much. At the search's own sites every method takes r²SCAN's gain, which the lowest has in about a third of the cells. Some of a site's depth in a hybrid may be a gain of the film's that r²SCAN lacks. The remaining tests were of defects at single sites in such films. Forms in five compositions were relaxed again in cells eight times as large, in r²SCAN at the lower cutoff and with no new search. Some bare vacancies then gave their electrons to the band, and fell by 0.4 to 1.5 eV (30% of r²SCAN's gap or more), so the small cell can hold forms that a film wouldn't. They were all three neutral ones whose filled level lay within 0.3 eV of the conduction edge, three of 13 from there to 0.7, and seven of nine at +1 within 0.6, but none of 13 deeper forms. With electrons kept at the defect, 39 levels moved by 0.05 eV (root mean square; 4% of that gap), and 81 formation energies by 0.06, but 20 others, in which more than five atoms move over 0.5 Å, by 0.18 (15%). At the same structures, 16 r²SCAN levels differed in VASP by 0.04 eV, and 40 formation energies by 0.07 (root mean squares; 3 and 5% of the gap). From each method's conduction edge, 29 levels lay on average 0.57 eV higher in r²SCAN than in the RPA with G₀W₀'s edge, and 0.40 higher in HSE06 (19 and 14% of G₀W₀'s gap). DD-PBE0's and HISS's differed from the RPA's by 2 and 5% of it (root mean squares), though their gaps are 17% wider.", "lab_check": "We found no measured thermodynamic level or formation energy of this defect in an amorphous film, so those and their trends with composition are unchecked. In crystalline ZnO, each method makes the vacancy deep, with no stable +1 charge, as is observed. Its filled level's depth there was 32% (1.0 eV) less than its absorption peak's energy in HSE06, which misses our bar of 0.8 eV, and 9 to 11% less in DD-PBE0 and HISS. With no bar set, 53 neutral vacancies' filled levels in amorphous InGaZnO₄ were compared with the mean optical depths of states in two sorts of transistor, which were put down to vacancies only by comparison with DFT. On average HSE06's were 17 and 31% too shallow, DD-PBE0's 36 and 13% too deep, and HISS's within 15%. HSE06's gap of amorphous InGaZnO₄ is 21% under measured ones, and DD-PBE0's and HISS's are 8 to 9% over.", "cell": {"name": "cell 8", "atoms": "In36 Ga18 Zn18 O99", "side_Å": 12.94, "film's_density_g/cm³": 6.1, "defects_per_cm³": "5e+20"}, "table_in_r²SCAN": {"columns": "the O that was taken out and its metals; after a plain relaxation, the O whose place is vacant, the furthest move of an atom in Å and the energy; and the energy of the lowest minimum that was found with the first O's place vacant. Energies are in eV, over the table's lowest.", "rows": ["72 In2Ga 72 0.9 1.78 1.21", "73 In2GaZn 73 0.8 1.96 1.54", "74 In3Ga 74 0.6 4.18 4.18", "75 InGaZn 75 0.9 1.76 1.07", "76 In3Ga 112 2.5 0.81 1.74", "77 In4 77 0.3 1.83 1.62", "78 In2Zn 78 0.5 1.53 1.53", "79 InGaZn2 79 1.4 1.89 1.89", "80 InGaZn 80 0.7 2.98 2.98", "81 In4 81 0.8 1.84 1.84", "82 InGa2 82 1.2 1.40 1.18", "83 In3Zn 83 0.6 1.81 1.53", "84 In2Ga 84 0.9 1.73 1.68", "85 InGaZn 85 1.3 1.63 1.63", "86 In2GaZn 86 0.4 2.00 2.00", "87 InGa 87 0.5 1.82 1.82", "88 In2Zn2 88 1.2 3.20 3.20", "89 In2GaZn 89 1.1 2.37 2.34", "90 Ga2Zn2 90 0.9 2.24 2.24", "91 In2Ga2 91 1.1 2.02 1.75", "92 In3Zn 92 0.8 1.85 1.85", "93 In2GaZn 93 0.8 1.65 1.56", "94 In3Ga 94 1.0 2.06 1.67", "95 In2Ga 95 0.9 1.57 1.57", "96 InGaZn2 96 0.7 1.82 1.05", "97 In4 155 2.8 0.33 1.78", "98 In2Ga 98 0.7 1.98 1.22", "99 InGaZn2 99 1.0 2.67 2.67", "100 InGaZn 100 0.8 1.51 1.51", "101 In3Ga 101 1.0 1.16 1.04", "102 In2Zn 102 0.7 2.40 2.40", "103 InGa2Zn 103 1.1 3.16 2.95", "104 In3Zn 104 0.4 2.23 2.23", "105 In4 105 0.6 2.12 2.12", "106 In2GaZn 106 1.0 2.34 2.11", "107 In3Zn 107 0.5 1.20 1.05", "108 In3Ga 108 0.7 0.96 0.49", "109 InGa2Zn 109 1.0 2.54 2.54", "110 In3Ga 110 0.6 2.01 2.01", "111 GaZn3 111 0.8 1.54 1.03", "112 InGa2Zn 112 0.9 0.81 0.81", "113 InGaZn2 113 0.8 0.90 0.58", "114 In3Zn 114 0.9 1.95 1.95", "115 In3Ga 115 1.1 1.70 1.70", "116 InGaZn 116 1.1 1.62 1.20", "117 In2GaZn 117 0.8 2.32 2.32", "118 In4 118 0.5 2.89 2.74", "119 In3Zn 119 1.0 1.43 1.25", "120 InGa2 120 0.5 2.39 2.39", "121 In2Ga 121 0.6 1.23 0.84", "122 In2GaZn 122 0.7 1.85 1.60", "123 Ga2Zn 123 0.9 2.22 2.05", "124 In3 124 0.9 2.14 1.47", "125 In2Ga 127 1.8 1.25 2.42", "126 InGa2 126 1.3 1.49 1.49", "127 In3GaZn 127 1.5 1.25 1.25", "128 In3Zn 128 0.6 1.52 1.46", "129 In3Ga 129 0.4 2.39 2.20", "130 In3Zn 130 0.6 1.56 1.56", "131 In2Zn2 131 0.4 0.60 0.60", "132 In3Ga 132 0.7 1.90 0.69", "133 In3 133 0.5 1.63 1.63", "134 InGa2 154 1.7 1.16 1.61", "135 InGaZn 135 0.8 1.77 1.35", "136 In2GaZn 136 1.1 2.35 2.09", "137 In2GaZn 137 0.8 2.93 2.79", "138 InGa2Zn 138 0.9 0.83 0.77", "139 InGa2 139 1.0 2.13 1.17", "140 In3Zn 140 0.5 1.68 1.68", "141 In2GaZn 141 0.8 1.63 1.63", "142 In2Zn2 142 1.2 2.68 2.68", "143 InGa2 143 1.2 2.23 2.17", "144 In2Zn2 144 0.7 2.84 2.63", "145 InGaZn 145 1.3 2.22 2.22", "146 In2Ga 146 1.2 1.46 1.20", "147 InGa2Zn 147 1.3 2.54 2.54", "148 In3Zn 148 1.7 0.24 0.21", "149 In2GaZn 149 1.2 2.04 2.04", "150 In3Ga 150 1.0 1.63 1.30", "151 In4 151 0.9 2.68 2.40", "152 In3Zn 152 0.6 1.27 0.93", "153 InGaZn 153 1.0 1.72 1.72", "154 In3Ga 154 1.4 1.16 1.16", "155 In3Zn 155 0.5 0.33 0.00", "156 In3 156 1.4 2.49 2.49", "157 In2Zn2 157 0.7 2.18 2.18", "158 In2Zn2 158 0.8 1.61 1.61", "159 In4 159 0.9 1.39 1.38", "160 InGaZn2 155 2.5 0.33 1.62", "161 InZn3 161 1.1 2.07 2.07", "162 In3Zn 162 0.7 2.07 1.94", "163 In2GaZn 163 0.8 2.10 2.10", "164 InGaZn 164 0.6 2.54 2.54", "165 In3 165 0.9 1.42 1.42", "166 InGaZn 155 2.5 0.52 2.16", "167 InGaZn 167 1.2 2.14 2.11", "168 InGaZn2 168 0.5 2.58 2.58", "169 In3Ga 169 0.7 1.55 1.42", "170 In4 170 0.7 0.82 0.60"], "after_a_plain_relaxation": {"mean_eV": 1.82, "standard_deviation_eV": 0.68, "mean_by_metals_eV": {"In3Zn": "1.47 at 13 sites", "In2Ga": "1.57 at 7 sites", "InGaZn2": "1.70 at 6 sites", "In4": "1.74 at 8 sites", "In3Ga": "1.79 at 12 sites", "InGa2": "1.80 at 6 sites", "InGaZn": "1.86 at 11 sites", "In3": "1.92 at 4 sites", "InGa2Zn": "1.98 at 5 sites", "In2GaZn": "2.13 at 12 sites", "In2Zn2": "2.18 at 6 sites"}}}, "cell's_gap_eV": {"r²SCAN": 1.18, "HSE06": 2.25, "DD-PBE0": 3.1, "HISS": 3.16, "HSE06, relaxed": 2.33}, "lowest_at_charge_+2": [{"site": "O 155 (In3Zn)", "its_metals_in_the_perfect_film_(and_how_many_O_each_has)": "In at 2.04 Å (6 O), Zn at 2.09 Å (5 O), In at 2.23 Å (6 O), In at 2.26 Å (7 O)", "film's_change": {"furthest_move": "Zn by 1.04 Å", "move_over_0.5_Å": "3 Zn, 1 Ga and 2 O", "bonds_broken": "1 Ga–O and 6 Zn–O", "bonds_made": "2 Ga–O and 5 Zn–O"}, "atoms_within_3.5_Å_xyz": "In -0.86 1.70 1.17; O 0.63 -2.17 -0.29; O 0.21 0.39 2.35; In 0.89 -1.50 1.68; In 1.95 -0.70 -1.28; O 0.38 -0.49 -2.52; O -2.40 -0.92 -0.46; O 2.57 -0.29 0.79; Zn -1.26 -2.49 -0.76; O 1.14 2.65 0.35; O -1.23 -1.98 2.27; Ga -0.03 1.10 -3.28; O -2.27 2.62 -0.08", "formation_energy_eV": {"r²SCAN": 1.54, "HSE06": 1.67, "DD-PBE0": 2.43, "HISS": 2.65, "HSE06, relaxed": 1.73}}, {"site": "O 155 (In3Zn)", "its_metals_in_the_perfect_film_(and_how_many_O_each_has)": "In at 2.04 Å (6 O), Zn at 2.09 Å (5 O), In at 2.23 Å (6 O), In at 2.26 Å (7 O)", "film's_change": {"furthest_move": "Zn by 1.06 Å", "move_over_0.5_Å": "1 Zn, 1 Ga and 1 O", "bonds_broken": "1 Ga–O and 2 Zn–O", "bonds_made": "1 Ga–O and 1 Zn–O"}, "atoms_within_3.5_Å_xyz": "In -0.86 1.64 1.16; O 0.63 -2.16 -0.28; O 0.20 0.36 2.39; In 1.95 -0.72 -1.26; In 0.89 -1.51 1.70; O -2.40 -0.91 -0.45; O 0.41 -0.47 -2.55; O 2.58 -0.33 0.82; O 1.12 2.54 0.38; Zn -1.27 -2.51 -0.73; O -1.24 -2.00 2.27; Ga -0.05 1.13 -3.27; O -2.25 2.64 -0.08", "formation_energy_eV": {"r²SCAN": 1.57, "HSE06": 1.71, "DD-PBE0": 2.48, "HISS": 2.75, "HSE06, relaxed": 1.77}}], "lowest_at_charge_0,_from_219_starts": [{"site": "O 112 (InGa2Zn)", "trapped_electrons": {"of_the_highest_filled_level": "In with 4 O has 23% (and gains 0.72 e), Zn with 3 O has 16% (and gains 0.34 e)", "closest_of_those_metals": "In–Zn at 2.55 Å, against 3.19 in the perfect film"}, "film's_change": {"furthest_move": "O by 0.49 Å", "bonds_broken": "1 In–O"}, "atoms_within_3.5_Å_xyz": "Zn -1.27 -1.10 -0.08; In 0.45 -0.04 -1.64; O 0.48 0.96 1.59; Ga -0.77 1.92 0.59; Ga 2.04 0.03 1.15; O -1.08 -1.84 1.68; O -1.50 1.96 -1.14; O 2.60 0.63 -0.51; Zn -0.67 -0.26 2.71; O -2.38 1.28 1.22; O 1.97 -1.83 1.28; O 0.03 -2.95 -0.55; Ga 0.40 -2.91 1.27; O -3.03 -0.76 -0.88; O 1.98 -1.48 -2.33; O 0.57 1.60 -3.05", "formation_energy_eV": {"r²SCAN": 2.61, "HSE06": 2.34, "DD-PBE0": 2.37, "HISS": 2.69, "HSE06, relaxed": 2.33}}, {"site": "O 112 (InGa2Zn)", "trapped_electrons": {"of_the_highest_filled_level": "In with 4 O has 23% (and gains 0.73 e), Zn with 3 O has 14% (and gains 0.32 e)", "closest_of_those_metals": "In–Zn at 2.58 Å, against 3.19 in the perfect film"}, "film's_change": {"furthest_move": "O by 0.62 Å", "move_over_0.5_Å": "2 O", "bonds_broken": "1 In–O", "bonds_made": "1 Zn–O"}, "atoms_within_3.5_Å_xyz": "In 0.44 -0.04 -1.65; Zn -1.29 -1.14 -0.10; O 0.48 0.95 1.55; Ga -0.79 1.82 0.47; Ga 2.04 0.01 1.16; O 2.61 0.62 -0.50; O -1.09 -1.85 1.69; O -1.55 1.89 -1.25; Zn -0.73 -0.20 2.65; O -2.38 1.21 1.18; O 1.96 -1.84 1.28; O 0.00 -2.93 -0.55; Ga 0.40 -2.91 1.28; O -3.04 -0.80 -0.89; O 1.97 -1.48 -2.33", "formation_energy_eV": {"r²SCAN": 2.63, "HSE06": 2.41, "DD-PBE0": 2.46, "HISS": 2.87, "HSE06, relaxed": 2.41}}], "level_(+2/0)_from_the_conduction_edge_eV": {"r²SCAN": 0.53, "HSE06": 0.34, "DD-PBE0": -0.03, "HISS": 0.02, "HSE06, relaxed": 0.3}, "methods_agree_on_its_sign": false, "notes": ["The defect was undone at 23 minima of charge +2, and the film gained under 0.05 eV at each."], "run_times": ["rough r²SCAN relaxations of a search, in our DFT code, 125 runs (170 atoms): 164 to 1,822 s each on 4 vCPUs (AMD EPYC, Intel Xeon).", "relaxations with a learned potential, and not DFT, 2 runs (170 atoms): 79 to 100 s each on one shared H100.", "anneals by molecular dynamics, and relaxations with a learned potential, and not DFT, 2 runs (170 atoms): 296 to 406 s each on one shared H100.", "r²SCAN single points at the search's sites, with the search for lower states, in our DFT code, 7 runs (170 atoms): 508 to 6,942 s each on 8 vCPUs (AMD EPYC, Intel Xeon).", "r²SCAN relaxation and single point, in our DFT code, 8 runs (170 to 171 atoms): 162 to 368 s each on 8 vCPUs (AMD EPYC, Intel Xeon).", "single points in HSE06, DD-PBE0, HISS, with the search for lower states, in our DFT code, 12 runs (170 atoms): 40 to 68 s each on one H100.", "HSE06 relaxation and single point, in our DFT code, 7 runs (170 atoms): 23 to 34 s each on one H100.", "single points in HSE06, DD-PBE0, HISS, with the search for lower states, in our DFT code (171 atoms): 50 s on one H200.", "HSE06 relaxation and single point, in our DFT code (171 atoms): 29 s on one H200.", "rough r²SCAN relaxations of a search, in our DFT code (171 atoms): 51 s on 8 vCPUs (AMD EPYC).", "single points in r²SCAN, HSE06, DD-PBE0, HISS, with the search for lower states, in our DFT code (171 atoms): 142 s on one H100.", "single points in HSE06, with the search for lower states, in our DFT code (171 atoms): 44 s on one H200.", "the whole cell's rough r²SCAN force constants, by finite differences, in our DFT code, 11 runs (170 atoms): 142 to 170 s each on one H100.", "single points in HSE06, DD-PBE0, HISS, with the search for lower states, in our DFT code (170 atoms): 1,248 s on 16 vCPUs (Intel Xeon).", "r²SCAN saddle search and single point, in our DFT code, 6 runs (170 atoms): 193 to 816 s each on 8 vCPUs (AMD EPYC, Intel Xeon).", "HSE06 saddle search and single point, in our DFT code, 6 runs (170 atoms): 30 to 36 s each on one H100.", "the molecule O₂ in each method, in our DFT code (2 atoms): 291 s on 8 vCPUs (AMD EPYC)."]}